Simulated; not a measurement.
{"formula": "Ba3Rh4In4", "space_group": "I-43m", "property": "orbital make-up of the electronic states", "method": {"name": "r²SCAN, with Löwdin's projections of the states", "program": "our DFT code", "known_error": "In our tests on 61 crystals, our DFT code and VASP agreed within 0.05 eV on a centre and 1 point on a share nine times in ten, but another choice of orbitals often changes a share by 10 to 60% of itself, and typically moves a centre by 0.1 eV, or by 0.3 for an early metal's d and 0.7 for a metal's p."}, "notes": ["Our DFT code projects the states on free atoms' orbitals, made orthogonal by Löwdin's method, and our own script averages over energy, so counts and shares are approximate.", "A shell's centre is the mean energy of the middle 80% of its filled states, over all its element's atoms, and its marks are the means around their 10% and 90% points. Its count includes its share of the bonds, so a formally empty shell has one too.", "Energies are from the Fermi level, and states are counted down to −12 eV, or −17 for Ba 5p, In 5s and In 5p. A shell may have gaps between its marks, so its centre is a mean and needn't be a level. Weight in a distant band can pull a mark far out, and the centre too.", "Densities of states are of both spins, and are converged to about 5%, except beside narrow peaks and in dips. Those at the Fermi level are averaged over about 0.1 eV, so beside a steep edge they take in its tail.", "The rest of the states lies in shells that aren't named, such as most elements' outer s, or in no orbital, as between the atoms. Most metals' empty p shells aren't projected on, so their neighbours' counts and shares take in part of that weight.", "The empty d shell of Ba is projected on for the shares, and not for the counts.", "The d shell of Ba is wide enough to take in part of the neighbours' states, so its weight at the Fermi level can be too high.", "These states are calculated without spin–orbit coupling, which would split Ba 5p and In 5p."], "structure": {"cell": {"a": 8.284}, "sites": [["Ba", "6b", 0, 0.5, 0.5], ["Rh", "8c", 0.1176, 0.1176, 0.1176], ["In", "8c", 0.3028, 0.3028, 0.3028]], "relaxed_in": "r²SCAN", "starting_structure": "a calculated one from the Open Quantum Materials Database"}, "values": {"filled_shells": {"Ba 5p": {"electrons_per_atom": 5.9, "centre_eV": -13.82, "lower_mark_eV": -14.3, "upper_mark_eV": -13.3}, "Rh 4d": {"electrons_per_atom": 8.5, "centre_eV": -2.05, "lower_mark_eV": -3.7, "upper_mark_eV": -0.9}, "In 5s": {"electrons_per_atom": 1.4, "centre_eV": -5.51, "lower_mark_eV": -6.6, "upper_mark_eV": -2.1}, "In 5p": {"electrons_per_atom": 2.3, "centre_eV": -2.04, "lower_mark_eV": -5.8, "upper_mark_eV": -0.3}}, "states_at_the_fermi_level_per_eV_per_atom": 0.8, "mean_states_per_eV_per_atom_in_ranges_from_the_fermi_level": {"−1.5 to 0 eV": 1.08, "−0.3 to 0 eV": 0.91, "0 to 0.3 eV": 0.56, "0 to 1.5 eV": 0.61}, "shares_at_the_fermi_level_percent": {"Rh 4d": 40, "In 5p": 29, "Ba 5d": 18, "In 5s": 4, "the rest": 8}, "states_at_the_fermi_level_per_eV_per_atom_of_its_element": {"Ba 5d": 0.54, "Rh 4d": 0.89, "In 5s": 0.099, "In 5p": 0.64}}, "ground_state": {"method": "r²SCAN", "program": "our DFT code", "energy_above_hull_meV_per_atom": 0, "magnetic_order": "none"}, "notes_on_the_results": {"notes": ["Within 1.5 eV of the Fermi level the density of states, per eV and atom and averaged over about 0.1 eV, is highest (2.37) at −1.15 eV. It stays above half of that from −1.58 to −0.93 eV, which reaches beyond those 1.5 eV. Within 1.5 eV of the Fermi level it is lowest (0.12) at −0.70 eV."]}, "run_times": {"this_property": ["Our DFT code, r²SCAN single point with density of states, 2 runs (11 atoms, 6×6×6 k-mesh, 11×11×11 k-mesh for the density of states): 21 to 23 s each on 16 vCPUs (AMD EPYC).", "Of these, the runs added for the analysis of the shells (methods run: r²SCAN) used 5.6 vCPU-minutes.", "Of these, the runs added for the analysis of the Fermi level (methods run: r²SCAN) used 6.1 vCPU-minutes.", "A calculation may also rest on runs that weren't added for it."]}}